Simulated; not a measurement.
{"formula": "NiCu14Sn", "space_group": "Amm2", "property": "Bader charges", "method": {"name": "r²SCAN, with Bader's analysis of the density", "program": "our DFT code", "known_error": "In our tests on over 100 crystals, our DFT code's and VASP's mean charges of an element differed by 0.01 e in the median, and by about 0.3 e at most, in perchlorates, where our DFT code's match a calculation with all the electrons."}, "notes": ["Sites are numbered by element in the order of the structure's list, and are given only where an element's atoms differ by 0.05 e or more.", "A Bader charge is not an oxidation state: in a salt it's usually smaller, and in an alloy it also counts how the atoms share the space.", "Our own script averages the atoms' charges, and gives any maximum of the density on a bond between two like atoms of a non-metal or metalloid to those atoms.", "Electrons between the atoms, as in an electride, count as an atom's unless the density has a maximum there.", "The values leave out spin–orbit coupling."], "values": {"mean_charges_e": {"Ni": -0.17, "Cu": -0.01, "Sn": 0.38}, "charges_of_unlike_sites_e": {"Cu1": -0.01, "Cu2": 0.0, "Cu3": 0.01, "Cu4": -0.02, "Cu5": -0.06, "Cu6": 0.01, "Cu7": -0.02}, "mean_basin_volumes_Å3": {"Ni": 12.0, "Cu": 11.7, "Sn": 15.6}}, "structure": {"cell": {"a": 8.409, "b": 5.094, "c": 8.959}, "sites": [["Ni", "2a", 0, 0, 0], ["Cu", "2b", 0.5, 0, 0.1708], ["Cu", "2b", 0.5, 0, 0.672], ["Cu", "4c", 0.2505, 0, 0.8363], ["Cu", "4c", 0.2591, 0, 0.3315], ["Cu", "4d", 0, 0.248, 0.2488], ["Cu", "4e", 0.5, 0.2493, 0.9203], ["Cu", "8f", 0.2583, 0.2446, 0.0868], ["Sn", "2a", 0, 0, 0.4994]], "relaxed_in": "r²SCAN", "starting_structure": "a calculated one from the Alexandria database"}, "ground_state": {"method": "r²SCAN", "program": "our DFT code", "energy_above_hull_meV_per_atom": 51, "magnetic_order": "none"}, "run_times": {"this_property": ["Our DFT code, r²SCAN single point with Bader charges (16 atoms, 1,080 k-points): 2.5 min on 16 vCPUs (Intel Xeon)."]}}